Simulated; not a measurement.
{"formula": "Re4Si7", "space_group": "Cm", "property": "band gap", "method": {"name": "HSE06, without phonons or spin–orbit coupling, but for the values that name the coupling", "program": "dft"}, "notes": ["HSE06's band edges were sought on its k-mesh, at points where the ground state's bands lie at or near their edges, and where its own levels pointed to a narrower gap. So a place that symmetry doesn't fix is usually taken from those bands, and is only rough.", "The change that spin–orbit coupling makes to the gap is from HSE06 made self-consistent with it.", "In our tests on 16 gaps under 4 eV, HSE06 with the coupling was 0.2 eV narrower than measured on average, and it can be 1 eV narrower in an ionic crystal.", "Coordinates of k are in the reciprocal axes of the conventional cell."], "caution": "The crystal's structure or ground state is in some doubt; see the notes after the results.", "structure": {"cell": {"a": 23.149, "b": 3.141, "c": 8.287, "beta": 92.82}, "sites": [["Re", "2a", 0, 0, 0], ["Re", "2a", 0.1161, 0, 0.8585], ["Re", "2a", 0.2455, 0, 0.7395], ["Re", "2a", 0.3711, 0, 0.6078], ["Re", "2a", 0.4972, 0, 0.4774], ["Re", "2a", 0.6223, 0, 0.3676], ["Re", "2a", 0.7462, 0, 0.2566], ["Re", "2a", 0.8706, 0, 0.1137], ["Si", "2a", 0.0381, 0, 0.2838], ["Si", "2a", 0.0774, 0, 0.5743], ["Si", "2a", 0.1728, 0, 0.1298], ["Si", "2a", 0.2035, 0, 0.4497], ["Si", "2a", 0.3287, 0, 0.3127], ["Si", "2a", 0.3414, 0, 0.8926], ["Si", "2a", 0.4528, 0, 0.1852], ["Si", "2a", 0.5301, 0, 0.7793], ["Si", "2a", 0.5823, 0, 0.0718], ["Si", "2a", 0.6634, 0, 0.6761], ["Si", "2a", 0.7597, 0, 0.9702], ["Si", "2a", 0.7896, 0, 0.5454], ["Si", "2a", 0.9157, 0, 0.4161], ["Si", "2a", 0.9227, 0, 0.797]], "relaxed_in": "r²SCAN", "starting_structure": "a calculated one from the Materials Project"}, "values": {"band_gap_eV": 0.32, "gap_type": "indirect", "valence_top_at": "zone-boundary point k = (1, 0, 0)", "conduction_bottom_at": "near k = (1, 0.16, 0)", "least_direct_gap_eV": 0.54, "least_direct_gap_at": "zone-boundary point k = (1, 0, 0)", "band_gap_with_spin_orbit_eV": 0.26, "least_direct_gap_with_spin_orbit_eV": 0.36}, "measured": ["Measured on ReSi1.75 (alloy): band gap 0.16 eV (single crystal, from high-temperature intrinsic region, resistivity vs temperature).", "Measured on ReSi1.75 (alloy, triclinic, P1): band gap 0.12 eV (298 K, indirect, optical measurements).", "Measured on ReSi1.75 (alloy, triclinic, P1): smallest direct gap 0.36 eV (298 K, optical measurements)."], "ground_state": {"method": "r²SCAN", "program": "dft", "energy_above_hull_meV_per_atom": 0, "band_gap_eV": 0.0, "band_gap_with_spin_orbit_eV": 0.0, "magnetic_order": "none"}, "notes_on_the_results": {"notes": ["The remaining notes are on the crystal's structure and ground state.", "Learned potentials relaxed some other structures of this formula and put them higher, and DFT didn't calculate them, so one may still be lower.", "The ground state's bands, in r²SCAN, touch or overlap only slightly, and that functional can close a real gap."], "on_the_method": {"known_error": "In our tests on 27 semiconductors to which it gave under 1 eV, HSE06 missed the measured gap by 0.2 eV on average."}}, "run_times": {"this_property": ["HSE06 single point with band energies, 2 runs (22 atoms, 80 k-points, bands at 5 k-points): 69 s to 2.0 min each on 32 vCPUs.", "HSE06 single point with band energies, 4 runs (22 atoms, bands at 5 k-points): from 48 s (20 k-points) to 58 s (36 k-points) on 16 vCPUs (AMD EPYC), summing to 3.6 min.", "HSE06+SOC single point with band energies, 2 runs (22 atoms, 36 k-points): 4.8 min (bands at 1 k-point) and 6.0 min (bands at 5 k-points) on 32 vCPUs (AMD EPYC).", "Together these used 8.4 vCPU-hours."]}}